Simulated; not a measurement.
{"formula": "TaSe2", "space_group": "P6_3mc", "property": "orbital make-up of the electronic states", "method": {"name": "r²SCAN+rVV10, with Löwdin's projections of the states", "program": "our DFT code", "known_error": "In our tests on 61 crystals, our DFT code and VASP agreed within 0.05 eV on a centre and 1 point on a share nine times in ten, but another choice of orbitals often changes a share by 10 to 60% of itself, and typically moves a centre by 0.1 eV, or by 0.3 for an early metal's d and 0.7 for a metal's p."}, "notes": ["Our DFT code projects the states on free atoms' orbitals, made orthogonal by Löwdin's method, and our own script averages over energy, so counts and shares are approximate.", "A shell's centre is the mean energy of the middle 80% of its filled states, over all its element's atoms, and its marks are the means around their 10% and 90% points. Its count includes its share of the bonds, so a formally empty shell has one too.", "Energies are from the Fermi level, and states are counted down to −17 eV. A shell may have gaps between its marks, so its centre is a mean and needn't be a level. Weight in a distant band can pull a mark far out, and the centre too.", "Densities of states are of both spins, and are converged to about 5%, except beside narrow peaks and in dips. Those at the Fermi level are averaged over about 0.1 eV, so beside a steep edge they take in its tail.", "The rest of the states lies in shells that aren't named, such as most elements' outer s, or in no orbital, as between the atoms. Most metals' empty p shells aren't projected on, so their neighbours' counts and shares take in part of that weight.", "These states are calculated without spin–orbit coupling, which would split Se 4p and Ta 5d.", "The remaining notes are on the crystal's structure and ground state.", "The magnetic orders were compared without spin–orbit coupling, which is strong on Ta, and can change which is lowest."], "caution": "The crystal's structure or ground state is in some doubt; see the notes after the results.", "values": {"filled_shells": {"Ta 5d": {"electrons_per_atom": 3.9, "centre_eV": null, "lower_mark_eV": null, "upper_mark_eV": -0.5}, "Se 4p": {"electrons_per_atom": 4.3, "centre_eV": -3.19, "lower_mark_eV": -5.4, "upper_mark_eV": -1.3}}, "states_at_the_fermi_level_per_eV_per_atom": 0.45, "mean_states_per_eV_per_atom_in_ranges_from_the_fermi_level": {"−1.5 to 0 eV": 0.45, "−0.3 to 0 eV": 0.31, "0 to 0.3 eV": 0.53, "0 to 1.5 eV": 0.22}, "shares_at_the_fermi_level_percent": {"Ta 5d": 73, "Se 4p": 20, "the rest": 7}, "states_at_the_fermi_level_per_eV_per_atom_of_its_element": {"Ta 5d": 0.98, "Se 4p": 0.14}}, "structure": {"cell": {"a": 3.455, "c": 25.886}, "sites": [["Ta", "2b", "1/3", "2/3", 0], ["Ta", "2b", "1/3", "2/3", 0.2492], ["Se", "2a", 0, 0, 0.0642], ["Se", "2a", 0, 0, 0.4356], ["Se", "2b", "1/3", "2/3", 0.6849], ["Se", "2b", "1/3", "2/3", 0.8136]], "relaxed_in": "r²SCAN+rVV10", "starting_structure": "a calculated one from the Alexandria database"}, "ground_state": {"method": "r²SCAN+rVV10", "program": "our DFT code", "energy_above_hull_meV_per_atom": 0, "magnetic_order": "ferromagnetic", "kind_of_order_is_decided_in_this_method": false}, "notes_on_the_results": {"notes": ["Part of Ta 5d lies far down, among the s bands, which pull its lower mark down to −8.8 eV, and can pull its centre too, which comes out at −3.05 eV, so neither is given as a value.", "Within 1.5 eV of the Fermi level the density of states, per eV and atom and averaged over about 0.1 eV, is highest (1.00) at the lower end of that range. Within 1.5 eV of the Fermi level it is lowest (0.011) at the upper end of that range.", "The remaining notes are on the crystal's structure and ground state.", "The crystal's relaxation moved far from the starting structure.", "The crystal's relaxation began in space group C222_1 with 12 atoms in the primitive cell, and didn't keep that symmetry, though it ended within 0.03 Å of some that it had lacked.", "The magnetic order is undecided, since the lowest states are too close to rank with confidence. DFT often gives a metal weak moments that the real one lacks, so this one's may not be real."]}, "run_times": {"this_property": ["Our DFT code, r²SCAN+rVV10 single point with density of states (12 atoms, 432 k-points, 1,452-point k-mesh for the density of states, spin-polarised): 14 min on 16 vCPUs (Intel Xeon)."]}}